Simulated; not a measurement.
{"formula": "Cs3NaMn2Cl9", "space_group": "P-3m1", "property": "plasma frequency and Fermi velocity", "method": {"name": "r²SCAN+U+rVV10 (U = 1.7 eV on Mn)", "program": "The DFT code and BoltzTraP2 26.3.1", "known_error": "In our tests on 28 metals, its plasma frequencies missed the measured ones by 13% in the median and were mostly too high, most of all in the magnets Fe and FeSn, at 1.7 and 2.6 times the measured."}, "notes": ["BoltzTraP2 interpolated the bands from 181 irreducible k-points. The sums over the Fermi surface are at 300 K, without spin–orbit coupling. The plasma frequency is Drude's, unscreened. All electrons are taken to have one mean free path λ, which isn't calculated. Correlations that make electrons heavier are left out.", "These figures depend on the U, and this method can leave a real Mott insulator metallic.", "These are the figures of the magnetic order that is given, and can change much with that order.", "The remaining notes are on the crystal's structure and ground state.", "r²SCAN+U+rVV10 can choose the wrong magnetic order, or give one to a crystal that really has none."], "caution": "The crystal's structure or ground state is in some doubt; see the notes after the results.", "values": {"plasma_frequency_eV": 0.81, "rms_fermi_velocity_1e5_m_per_s": 2.18, "resistivity_times_mean_free_path_1e-16_ohm_m2": 171, "lowest_plasma_frequency_eV": 0.49, "highest_plasma_frequency_eV": 0.92, "resistivity_times_mean_free_path_along_best_axis_1e-16_ohm_m2": 133, "resistivity_times_mean_free_path_along_worst_axis_1e-16_ohm_m2": 391, "spin_polarisation_of_current_percent": 100}, "structure": {"cell": {"a": 7.201, "c": 8.896}, "sites": [["Cs", "1a", 0, 0, 0], ["Cs", "2d", "1/3", "2/3", 0.3412], ["Na", "1b", 0, 0, 0.5], ["Mn", "2d", "1/3", "2/3", 0.8343], ["Cl", "3e", 0.5, 0, 0], ["Cl", "6i", 0.1734, 0.8266, 0.683]], "relaxed_in": "r²SCAN+U+rVV10 (U = 1.7 eV on Mn)", "starting_structure": "a calculated one from the Alexandria database"}, "ground_state": {"method": "r²SCAN+U+rVV10", "program": "dft", "energy_above_hull_meV_per_atom": 0, "magnetic_order": "ferromagnetic", "kind_of_order_is_decided_in_this_method": false}, "notes_on_the_results": {"notes": ["The plasma frequency is 0.92 eV in the ab plane and 0.49 along c, with a root mean square of 0.81.", "The resistivity times λ is 133 × 10⁻¹⁶ Ω m² in the ab plane and 391 along c, with a harmonic mean of 171.", "The mean plasma frequency is 0.81 eV for the majority spin and 0.00 eV for the minority spin, which add in squares. In these sums the two spins have 0.14 and 0.00 states per eV and atom. With one relaxation time, the current's spin polarisation is 100%, in favour of the majority spin.", "The remaining notes are on the crystal's structure and ground state.", "The magnetic order is undecided, since the lowest states are too close to rank with confidence.", "The Mn ions lie on a symmetry axis and, by a rough count from the net moment, may have their d level partly filled, and no run started from a Jahn–Teller distortion that alternates from ion to ion. So r²SCAN+U+rVV10 could have missed a gap that needs such a distortion, or an order of the orbitals or charges.", "The ground state's Fermi level lies about 0.2 eV below a gap of about 3.3 eV, with 1 hole between them for every 15 atoms.", "The crystal comes out as a metal with its U, which suits insulators: a U favours moments, and an order of charges or orbitals that would open a gap can be missed."]}, "run_times": {"this_property": ["r²SCAN+U+rVV10 single point with band energies, 5 runs (15 atoms, 288 k-points, spin-polarised): from 18 s (bands at 31 k-points) to 2.1 min (bands at 320 k-points) on 16 vCPUs (Intel Xeon), summing to 5.4 min.", "BoltzTraP2, band interpolation and Boltzmann transport, 3 runs (15 atoms, 3 bands): from 2 s (31 irreducible k-points) to 3 s (181 irreducible k-points) on 4 vCPUs (AMD EPYC), summing to 8 s.", "Together these used 86 vCPU-minutes."]}}